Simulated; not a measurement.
{"formula": "AgAlO2", "space_group": "I-42d", "property": "electric field gradients and quadrupole couplings", "method": {"name": "r²SCAN", "program": "dft", "known_error": "In our tests on 74 crystals, 83 quadrupole couplings of various elements lay typically 10% from the measured ones, and within 25% four times in five, though small ones can be far off."}, "notes": ["The gradients are for atoms at rest. Vzz is the tensor's principal value of largest size. A coupling is the size of eQVzz/h, for the isotope's tabulated quadrupole moment Q (Stone, IAEA, INDC(NDS)-0833, 2021).", "The remaining notes are on the crystal's structure and ground state.", "r²SCAN puts Cu's and Ag's filled d levels too high, so such a compound's gap is typically 0.8 to 1.5 eV too narrow, and can close."], "structure": {"cell": {"a": 4.981, "c": 8.158}, "sites": [["Ag", "4a", 0, 0, 0], ["Al", "4b", 0, 0, 0.5], ["O", "8d", 0.3572, 0.25, 0.125]], "relaxed_in": "r²SCAN", "starting_structure": "a guess, made by putting other elements into a known structure and scaling its cell"}, "values": {"sites": {"Ag": {"Vzz_1e21_V_per_m2": 7.8, "asymmetry": 0.0}, "Al": {"Vzz_1e21_V_per_m2": -0.19, "asymmetry": 0.0, "Vzz_axis": "along c", "isotope": "27Al", "quadrupole_coupling_size_MHz": 0.672, "highest_NQR_line_MHz": 0.202}, "O": {"Vzz_1e21_V_per_m2": -1.72, "asymmetry": 0.36, "isotope": "17O", "quadrupole_coupling_size_MHz": 1.07, "highest_NQR_line_MHz": 0.312}}}, "ground_state": {"method": "r²SCAN", "program": "dft", "energy_above_hull_meV_per_atom": 84, "magnetic_order": "none"}, "notes_on_the_results": {"notes": ["By Löwdin's projections, Al's p orbital along the axis of Vzz holds 0.43 electrons, and the two across it 0.43 each on average. These counts move charge from anions to cations, so they compare only between sites with like neighbours, and to about 0.03 electron. In our tests an imbalance of under 0.2 electron followed the gradient poorly.", "The remaining notes are on the crystal's structure and ground state.", "The crystal lies 84 meV per atom above another structure of this formula, a measured one (COD 1509232) in space group P6_3/mmc."]}, "run_times": {"this_property": ["r²SCAN single point with electric field gradients (8 atoms, 432 k-points): 9 s on 4 vCPUs (AMD EPYC).", "r²SCAN single point (8 atoms, 432 k-points): 8 s on 4 vCPUs (AMD EPYC).", "Together these used 68 vCPU-seconds."]}}